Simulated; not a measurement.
{"formula": "GaTeBr", "space_group": "Cmc2_1", "property": "electric field gradients and quadrupole couplings", "method": {"name": "r²SCAN+rVV10", "program": "dft", "known_error": "In our tests on 74 crystals, 83 quadrupole couplings of various elements lay typically 10% from the measured ones, and within 25% four times in five, though small ones can be far off."}, "notes": ["The gradients are for atoms at rest. Vzz is the tensor's principal value of largest size. A coupling is the size of eQVzz/h, for the isotope's tabulated quadrupole moment Q (Stone, IAEA, INDC(NDS)-0833, 2021).", "Spin–orbit coupling is left out, which can move the gradients at and beside Te. In our tests it moved some heavy elements' by next to nothing, and Bi's in Bi₂Se₃ by over half.", "The remaining notes are on the crystal's structure and ground state.", "The gap in r²SCAN+rVV10 is typically 20 to 30% too narrow, by our tests.", "With spin–orbit coupling a gap in r²SCAN+rVV10 is usually too narrow, so it needn't be nearer the real one than the gap without."], "structure": {"cell": {"a": 4.091, "b": 15.188, "c": 5.965}, "sites": [["Ga", "4a", 0, 0.1909, 0], ["Te", "4a", 0, 0.3391, 0.2284], ["Br", "4a", 0, 0.0721, 0.2481]], "relaxed_in": "r²SCAN+rVV10", "starting_structure": "a calculated one from the Open Quantum Materials Database"}, "values": {"sites": {"Ga": {"Vzz_1e21_V_per_m2": 1.39, "asymmetry": 0.32, "isotope": "69Ga", "quadrupole_coupling_size_MHz": 5.75, "highest_NQR_line_MHz": 2.92}, "Te": {"Vzz_1e21_V_per_m2": -21.9, "asymmetry": 0.18}, "Br": {"Vzz_1e21_V_per_m2": 38.5, "asymmetry": 0.04, "Vzz_axis": "towards a neighbouring Ga", "isotope": "79Br", "quadrupole_coupling_size_MHz": 288, "highest_NQR_line_MHz": 144}}}, "ground_state": {"method": "r²SCAN+rVV10", "program": "dft", "energy_above_hull_meV_per_atom": 0, "magnetic_order": "none"}, "notes_on_the_results": {"notes": ["Among the atoms of Br, Vzz lies along 2 different directions.", "By Löwdin's projections, Br's p orbital along the axis of Vzz holds 1.54 electrons, and the two across it 1.90 each on average. These counts move charge from anions to cations, so they compare only between sites with like neighbours, and to about 0.03 electron. In our tests such counts followed large changes of a gradient, but not always those of about 10%."]}, "run_times": {"this_property": ["r²SCAN+rVV10 single point with electric field gradients (6 atoms, 200 k-points): 13 s on 4 vCPUs (AMD EPYC).", "r²SCAN+rVV10 single point (6 atoms, 200 k-points): 17 s on 4 vCPUs (AMD EPYC).", "Together these used 2.0 vCPU-minutes."]}}